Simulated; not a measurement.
{"formula": "Ba3U4N9", "space_group": "R-3m", "property": "magnetic ground state among collinear orders", "method": {"name": "r²SCAN", "program": "dft", "known_error": "On compounds of Ce, Yb and the actinides in our tests, it told rightly whether a magnet has a net moment or is an antiferromagnet in 29 of 41, and gave moments to 30 of 43 that have no magnetic order. Its competing phases and elements may have used any of our builds. Put on one zero, their energies agreed within 0.13 meV per atom in nine of ten, but about one magnetic run in fifty ended in another state."}, "notes": ["The moments are spins alone, and a site's is that within a sphere whose radius is about 0.4 of its atom's shortest bond.", "A label such as U1 counts that element's sites, in the structure's order.", "The values with spin–orbit coupling rest on a further run, with no atom moved and the spins started along c. All the others leave it out. A small change in an actinide's spin doesn't show that the coupling matters little.", "The polarisation is averaged over about 0.1 eV.", "A partly filled 5f shell has several states in r²SCAN, and a calculation can end in one that is up to 0.1 eV per atom above the lowest, with another gap and another ranking of the magnetic orders. In our tests, r²SCAN's volumes for metals with moments on uranium ran from 4% too small to 7% too large. In our tests against measurement, r²SCAN bound U₂N₃ too strongly, by 0.12 to 0.15 eV per atom, though it had UN's formation energy right.", "The moments on uranium are the spins alone, without the orbital moment, which opposes the spin and is usually as large or larger. The real moments on uranium, and their order, may be quite different, and in many such metals they vanish.", "r²SCAN can give a metal moments that are too large, or that the real one lacks, and can choose the wrong order."], "caution": "Some of these results are doubtful; see the notes after them.", "values": {"magnetic_order": "ferromagnetic", "kind_of_order_is_decided_in_this_method": false, "net_moment_μB_per_formula_unit": 3.0, "magnetisation_T": 0.13, "site_moments_μB": {"U1": 1.12, "U2": 0.09, "N2": -0.06}, "spin_polarisation_at_fermi_level_percent": 100, "whole_band_gap_of_the_insulating_spin_eV": 0.86, "with_spin_orbit": {"sizes_of_spin_moments_μB": {"U": {"from": 0.08, "to": 1.02}}, "net_spin_moment_μB_per_formula_unit": 2.82}, "without_it_on_the_same_k_points": {"sizes_of_spin_moments_μB": {"U": {"from": 0.09, "to": 1.12}}, "net_spin_moment_μB_per_formula_unit": 3.0}, "list_of_orders": [{"order": "spins opposed in none of the U1–U1 pairs at 3.60 Å and all at 7.82 Å", "energy_meV_per_magnetic_atom": -1.0}, {"order": "parallel spins", "energy_meV_per_magnetic_atom": 0}, {"order": "spins opposed in 1/3 of the U1–U1 pairs at 3.60 Å and none at 7.82 Å", "energy_meV_per_magnetic_atom": 4.0}, {"order": "spins opposed in 1/3 of the U1–U1 pairs at 3.60 Å and all at 7.82 Å", "energy_meV_per_magnetic_atom": 4.0}, {"order": "spins opposed in all of the U1–U1 pairs at 3.60 Å and all at 7.82 Å", "energy_meV_per_magnetic_atom": 28}]}, "structure": {"cell": {"a": 6.151, "c": 25.243}, "sites": [["Ba", "3a", 0, 0, 0], ["Ba", "6c", 0, 0, 0.4224], ["U", "6c", 0, 0, 0.1549], ["U", "6c", 0, 0, 0.2835], ["N", "9e", 0.5, 0, 0], ["N", "18h", 0.1546, 0.8454, 0.7763]], "relaxed_in": "r²SCAN", "starting_structure": "a calculated one from the Alexandria database"}, "ground_state": {"method": "r²SCAN", "program": "dft", "energy_above_hull_meV_per_atom": 0}, "notes_on_the_results": {"notes": ["By their coarse meshes of k-points, the list's energies can be several meV off.", "The magnetic order is undecided, since the lowest states are too close to rank with confidence. One of them has opposed spins and no net moment, and the values are for another.", "This is the lowest state found from ten collinear starts. The list's distances and energies, per magnetic atom, are from rougher runs with fewer k-points, on the structure relaxed from parallel spins. The differences below zero are too small for those runs to tell, and the lowest had no final run. The list leaves out further states, from +6.3 up. The atoms that count as magnetic here are half of the U.", "It is a half-metal, with its gap in the minority spin. DFT can miss strong correlation in the 5f bands of uranium, so the real states at the Fermi level may be quite different.", "The ground state's bands, in r²SCAN, touch or overlap only slightly, and that functional can close a real gap.", "Spin–orbit coupling takes the ground state's density of states at the Fermi level from 0.17 to 0.27 per eV per atom."]}}